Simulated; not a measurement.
{"formula": "ZnTe", "space_group": "Cmcm", "property": "relaxed structure and formation energy", "method": {"name": "r²SCAN+rVV10", "program": "dft", "known_error": "On compounds with a large volume per atom in our tests, it missed measured formation enthalpies by 0.06 eV per atom and volumes by 1.7% on average. Its competing phases and elements may have used any of our builds. Put on one zero, their energies agreed within 0.13 meV per atom in nine of ten, but about one magnetic run in fifty ended in another state."}, "notes": ["DFT took every step of the relaxation. No distortion of lower symmetry was looked for, except any that an order of spins or orbitals brings, so the crystal may be unstable against one.", "The values with spin–orbit coupling rest on a further run, with no atom moved. All the others leave it out.", "The hull is built from a list of measured and predicted phases of these elements, in the same method. Most of those were relaxed by a learned potential and then loosely by DFT, which in a few left the potential's cell as it was.", "The states at the Fermi level are averaged over about 0.1 eV.", "The formation energy is relative to hcp Zn and trigonal Te."], "caution": "Some of these results are doubtful; see the notes after them.", "values": {"formation_energy_eV_per_atom": -0.263, "energy_above_hull_meV_per_atom": 271, "cohesive_energy_eV_per_atom": 2.36, "band_gap_eV": 0.0, "states_at_fermi_level_per_eV_per_atom": 0.26, "unenhanced_sommerfeld_coefficient_mJ_per_K2_per_mol_of_atoms": 0.62, "density_g_per_cm3": 6.6, "volume_Å3_per_atom": 24.29, "magnetic_order": "none", "formation_energy_with_spin_orbit_eV_per_atom": -0.257, "band_gap_with_spin_orbit_eV": 0.0, "states_at_fermi_level_with_spin_orbit_per_eV_per_atom": 0.28, "dimensions_of_bonding": 3, "is_polar": false, "nearest_neighbours_Å": {"Zn–Te": 2.68}, "neighbours": {"Zn": "5 Te (1 at 2.68, 2 at 2.79 and 2 at 2.85 Å) and 2 Zn at 3.27 Å", "Te": "5 Zn (1 at 2.68, 2 at 2.79 and 2 at 2.85 Å)"}, "lowest_mixture_of_other_formulas": [{"formula": "ZnTe2", "space_group": "Pa-3", "share_of_atoms": 0.75, "formation_energy_eV_per_atom": -0.228, "structure_is_by_analogy": true}, {"formula": "Zn", "share_of_atoms": 0.25}], "energy_above_that_mixture_meV_per_atom": -93, "lower_form_from_a_second_start": {"space_group": "P6_3/mmc", "cell": {"a": 4.445, "c": 6.798}, "sites": [["Zn", "2c", "1/3", "2/3", 0.25], ["Te", "2d", "1/3", "2/3", 0.75]]}}, "measured": ["Measured on ZnTe (phase not stated): band gap 2.26 eV (300 K, direct; zincblende and wurtzite not distinguished).", "Measured on ZnTe (F-43m): band gap 2.26 eV (bulk).", "Measured on ZnTe (F-43m): band gap 2.2 eV (approximate).", "Measured on ZnTe (F-43m): cohesive energy 106.3 kcal/mol.", "Measured on ZnTe (F-43m): cohesive energy 109 kcal/mol.", "Measured on ZnTe (F-43m): cohesive energy 2.4 eV per atom.", "Measured on ZnTe (F-43m): density 5.64 g/cm³ (300 K).", "Measured on ZnTe (F-43m): density 5.51 g/cm³ (300 K).", "Measured on ZnTe (zincblende, F-43m): density 5.636 g/cm³.", "Measured on ZnTe (zincblende, F-43m): formation enthalpy -120.5 kJ/mol (298 K).", "Measured on ZnTe (zincblende, F-43m): formation enthalpy -119.2 kJ/mol (298 K).", "Measured on ZnTe (F-43m): formation enthalpy -119.2 kJ/mol, or -0.6177 eV/atom (experimental value from handbooks).", "Measured on ZnTe (F-43m): volume 28.22 Å³/atom (diffraction)."], "structure": {"cell": {"a": 5.451, "b": 6.572, "c": 5.425}, "sites": [["Zn", "4c", 0, 0.1385, 0.25], ["Te", "4c", 0, 0.7305, 0.25]], "relaxed_in": "r²SCAN+rVV10", "before_relaxation": {"source": "a calculated one from the Materials Project", "space_group": "Cmcm", "cell": {"a": 5.541, "b": 6.715, "c": 5.435}, "sites": [["Zn", "4c", 0, 0.1303, 0.25], ["Te", "4c", 0, 0.725, 0.25]]}}, "notes_on_the_results": {"notes": ["Through its 5 Te, Zn shares edges with 6 Zn, and corners with 8 Zn (Zn–Te–Zn 103 to 155°).", "Started from a learned potential's guess instead, DFT relaxes the crystal into another form, with space group P6_3/mmc and 29.08 Å³ per atom, which is 43 meV per atom lower.", "Neighbours in that form: Zn has 5 Te (3 at 2.57 and 2 at 3.40 Å). Te has 5 Zn (3 at 2.57 and 2 at 3.40 Å).", "In that form the strongest bonds, judged by their lengths, form layers, and the shortest contact between those is Zn–Te at 3.40 Å.", "The other values and the later notes are of the crystal, and not of that form.", "The crystal lies 271 meV per atom above another structure of this formula, a measured one (COD 1540181) in space group F-43m. That structure has a formation energy of −0.534 eV per atom and 28.1 Å³ per atom, and is listed with 2 atoms in its primitive cell. On its own mesh of k-points, that structure's gap is 1.9 eV in r²SCAN+rVV10.", "No lower state came from starting with parallel spins.", "Its electrons could fill whole bands, but these overlap the next by at least 1.46 eV."]}, "run_times": {"relaxation_and_ground_state": ["r²SCAN+rVV10 single point, 9 runs (4 atoms): from 4 s (320 k-points, light settings) to 10 s (320 k-points, spin-polarised, light settings) on 4 vCPUs (AMD EPYC), summing to 69 s.", "r²SCAN+rVV10 relaxation, 6 runs (4 atoms): from 4 s (180 k-points, 2 steps) to 12 s (180 k-points, 6 steps) on 4 vCPUs (AMD EPYC), summing to 46 s.", "r²SCAN+rVV10 relaxation, 2 runs (4 atoms): 16 s (2,304 k-points, 7 steps) and 21 s (1,890 k-points, 6 steps) on 16 vCPUs (AMD EPYC).", "r²SCAN+rVV10 single point with band energies (4 atoms, 432 k-points, bands at 365 k-points): 6 s on 16 vCPUs (AMD EPYC).", "r²SCAN+rVV10 single point with density of states (4 atoms, 1,728 k-points): 6 s on 16 vCPUs (AMD EPYC).", "r²SCAN+rVV10+SOC single point with density of states (4 atoms, 1,728 k-points): 22 s on 16 vCPUs (AMD EPYC).", "Together these used 27 vCPU-minutes."]}}